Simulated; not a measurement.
{"formula": "C12H10CrO6", "space_group": "P2_1", "property": "spin–orbit splittings at the band edges", "method": {"name": "r²SCAN with spin–orbit coupling", "program": "dft", "known_error": "In our tests on 11 semiconductors with no atom heavier than tellurium, r²SCAN's split-off energies were typically 5% under the measured ones (in Carrier and Wei, arXiv:cond-mat/0403409), while its gaps are usually too narrow, and its spin splittings have had only one test against measurement (Sakano et al., arXiv:1205.3005)."}, "notes": ["The bands, and so the gap, were made self-consistent with spin–orbit coupling, with no atom moved.", "Coordinates of k are in the reciprocal axes of the conventional cell.", "The remaining notes are on the crystal's structure and ground state.", "In a crystal of molecules, the gap in r²SCAN+rVV10 was typically 35 to 45% narrower than by G₀W₀ in our tests."], "structure": {"cell": {"a": 6.454, "b": 13.501, "c": 7.006, "beta": 104.11}, "sites": [["Cr", "2a", 0.2023, -0.0044, 0.0291], ["H", "2a", 0.0855, 0.8376, 0.5836], ["H", "2a", 0.0768, 0.7068, 0.5507], ["H", "2a", 0.1461, 0.7848, 0.3701], ["H", "2a", 0.2596, 0.1387, 0.7254], ["H", "2a", 0.351, 0.9637, 0.6588], ["H", "2a", 0.3352, 0.4332, 0.5278], ["H", "2a", 0.3369, 0.2119, 0.3621], ["H", "2a", 0.3602, 0.2072, 0.0577], ["H", "2a", 0.4631, 0.6976, 0.41], ["H", "2a", 0.5221, 0.8558, 0.9412], ["C", "2a", 0.0432, 0.5518, 0.113], ["C", "2a", 0.0746, 0.8738, 0.9867], ["C", "2a", 0.1059, 0.0131, 0.2507], ["C", "2a", 0.1582, 0.7749, 0.5274], ["C", "2a", 0.3452, 0.0917, 0.8436], ["C", "2a", 0.3565, 0.4026, 0.6774], ["C", "2a", 0.3965, 0.9937, 0.806], ["C", "2a", 0.4038, 0.1318, 0.0353], ["C", "2a", 0.4496, 0.4701, 0.8403], ["C", "2a", 0.4936, 0.9332, 0.9647], ["C", "2a", 0.494, 0.6994, 0.5698], ["C", "2a", 0.5082, 0.0717, 0.194], ["O", "2a", 0.0106, 0.2979, 0.0457], ["O", "2a", 0.0446, 0.0267, 0.3912], ["O", "2a", 0.193, 0.5916, 0.2049], ["O", "2a", 0.3033, 0.3181, 0.7043], ["O", "2a", 0.3782, 0.7726, 0.6344], ["O", "2a", 0.4336, 0.6015, 0.6182]], "relaxed_in": "r²SCAN+rVV10", "starting_structure": "a measured one from the Crystallography Open Database"}, "values": {"r²SCAN_gap_without_the_coupling_eV": 2.34, "r²SCAN_gap_with_the_coupling_eV": 2.34, "valence_top_at": "near k = (0.47, 0.06, −0.22)", "conduction_bottom_at": "near k = (0.08, 0, 0.25)", "valence_spin_splitting_meV": 4, "conduction_spin_splitting_meV": 0}, "ground_state": {"method": "r²SCAN+rVV10", "program": "dft", "energy_above_hull_meV_per_atom": 366, "magnetic_order": "none"}, "notes_on_the_results": {"notes": ["Without the coupling, neither edge is a threefold level that lies clear of the other bands, so no split-off energy is given.", "Spins at the valence edge: the band's two branches lie 4.3 meV apart. The edge is a valley away from the k-points at which time reversal makes them meet, so it has no linear coefficient.", "Spins at the conduction edge: the band's two branches lie within 1 meV of each other. The edge is a valley away from the k-points at which time reversal makes them meet, so it has no linear coefficient.", "The remaining notes are on the crystal's structure and ground state.", "Its volume ends 9% smaller than in the measured structure from which it began. The calculation leaves out thermal and zero-point expansion."]}, "run_times": {"this_property": ["r²SCAN single point, 2 runs (58 atoms): 6 s (18 k-points) and 13 s (72 k-points) on 16 vCPUs (AMD EPYC).", "r²SCAN single point with band energies, 2 runs (58 atoms, 18 k-points): 23 s (bands at 50 k-points) and 24 s (bands at 94 k-points) on 16 vCPUs (AMD EPYC).", "r²SCAN+SOC single point with band energies (58 atoms, 18 k-points, with a search for the band edges over many further k-points): 2.0 min on 16 vCPUs (AMD EPYC).", "Together these used 50 vCPU-minutes."]}}